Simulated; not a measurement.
{"formula": "Nb3Cr3N", "space_group": "Fd-3m", "property": "surface energy and work function", "of": {"face": "(1 1 1)", "terminations": ["3 Nb, with CrN3 at 0.45 Å beneath it as cut", "3 Cr, with 3 Nb at 0.14 Å beneath it as cut"]}, "method": {"name": "r²SCAN on a slab", "program": "dft", "known_error": "In our r²SCAN tests on four faces of Fe and Ni, work functions were 0.25 to 1.0 eV too low, and Fe's mean surface energy matched measurement; other magnets' are untested."}, "notes": ["Those differ slightly, which adds to the error of any difference between the runs, and can by itself fail a check.", "The slab was started in the crystal's magnetic order, and no other was tried at the face.", "The surface stress is rough: in our test on one face of a metal, it went from 0.8 to 1.9 N/m with the mesh and the thickness.", "The moments are sizes, for each element's outermost atoms, however deep those lie. Each is within a sphere whose radius is about 0.4 of its atom's shortest bond, so a change in that bond at the face changes the value by that alone.", "The cut breaks 26.4 Nb–Cr (2.78 to 2.92 Å), 21.1 Nb–Nb (3.01 to 3.12 Å), 5.3 Cr–Cr (2.45 Å) and 5.3 Nb–N (2.17 Å) bonds per nm², for the two new faces together.", "The slab's two sides differ, so its energy and stress are their means, and any pair of numbers is in the order of the terminations.", "The slab is bare and stoichiometric. A learned potential (PET-OMat) chose its cut and starting positions, from which r²SCAN relaxed it, with its middle held. A reconstruction may have been missed, and no other thickness was tried.", "The remaining notes are on the crystal's structure and ground state.", "r²SCAN can give a metal moments that are too large, or that the real one lacks, and can choose the wrong order.", "r²SCAN puts the magnetic metals Cr, Fe and Co too low in energy beside many of their compounds, so this crystal's energy above the hull may be too high."], "values": {"mean_surface_energy_J_per_m2": 2.37, "work_function_eV": [3.83, 4.2], "mean_tensile_surface_stress_averaged_over_directions_N_per_m": 0.8, "outer_atoms_move_out_from_slab_middle_A": [{"Nb": -0.23}, {"Cr": 0.12}], "moment_within_spheres_of_topmost_atoms_μB": [{"Cr": 3.05}, {"Cr": 2.96}], "their_moment_within_spheres_in_the_crystal_μB": [{"Cr": 1.08}, {"Cr": 0.97}]}, "structure": {"origin_choice": 2, "cell": {"a": 11.461}, "sites": [["Nb", "48f", 0.4326, 0.125, 0.125], ["Cr", "16c", 0, 0, 0], ["Cr", "32e", 0.2039, 0.2039, 0.2039], ["N", "16d", 0.5, 0.5, 0.5]], "relaxed_in": "r²SCAN", "starting_structure": "a calculated one from the Materials Project", "slab": {"atoms": 56, "thickness_A": 13.2, "surface_cell": {"a": 8.1, "b": 8.1, "gamma": 120.0}}}, "ground_state": {"method": "r²SCAN", "program": "dft", "energy_above_hull_meV_per_atom": 107, "magnetic_order": "ferrimagnetic"}, "run_times": {"this_property": ["The learned potential PET-OMat, first guess at the structure, which DFT may not use (28 atoms): 6 s on 4 vCPUs (AMD EPYC).", "The learned potential PET-OMat, screening and relaxations of candidate slabs, 4 runs: from 64 s (at most 96 atoms, 1 face) to 2.3 min (at most 113 atoms, 2 faces) on 16 vCPUs, summing to 6.5 min.", "r²SCAN relaxation in a fixed cell (56 atoms, 25 k-points, spin-polarised, cell with vacuum, 8 steps): 32 min on 16 vCPUs (AMD EPYC).", "r²SCAN single point (56 atoms, 49 k-points, spin-polarised, cell with vacuum): 10 min on 16 vCPUs (AMD EPYC).", "r²SCAN single point, 2 runs (28 atoms, spin-polarised): 2.5 min (490 k-points) and 4.6 min (560 k-points) on 16 vCPUs (AMD EPYC).", "r²SCAN relaxation in a fixed cell, 4 runs (spin-polarised, cell with vacuum): from 8.0 min (56 atoms, 25 k-points, 9 steps) to 46 min (84 atoms, 20 k-points, 8 steps) on 16 vCPUs (Intel Xeon), summing to 81 min.", "r²SCAN single point, 5 runs (spin-polarised): from 4.2 min (56 atoms, 49 k-points, cell with vacuum) to 19 min (84 atoms, 35 k-points, cell with vacuum) on 16 vCPUs (Intel Xeon), summing to 43 min.", "Together these used 48 vCPU-hours.", "These runs were for 5 cuts of its faces together."]}}